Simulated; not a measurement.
{"formula": "NiAuZn", "space_group": "P2_1/m", "property": "plasma frequency and Fermi velocity", "method": {"name": "r²SCAN", "program": "The DFT code and BoltzTraP2 26.3.1", "known_error": "In our tests on 28 metals, its plasma frequencies missed the measured ones by 13% in the median and were mostly too high, most of all in the magnets Fe and FeSn, at 1.7 and 2.6 times the measured."}, "notes": ["BoltzTraP2 interpolated the bands from 638 irreducible k-points. The sums over the Fermi surface are at 300 K, without spin–orbit coupling. The plasma frequency is Drude's, unscreened. All electrons are taken to have one mean free path λ, which isn't calculated. Correlations that make electrons heavier are left out."], "structure": {"cell": {"a": 3.733, "b": 3.873, "c": 6.03, "beta": 107.82}, "sites": [["Ni", "2e", 0.2479, 0.25, 0.496], ["Au", "2e", 0.9082, 0.25, 0.8208], ["Zn", "2e", 0.6071, 0.25, 0.2115]], "relaxed_in": "r²SCAN", "starting_structure": "a calculated one from the Alexandria database"}, "values": {"plasma_frequency_eV": 5.56, "rms_fermi_velocity_1e5_m_per_s": 6.08, "resistivity_times_mean_free_path_1e-16_ohm_m2": 10.4, "lowest_plasma_frequency_eV": 5.2, "highest_plasma_frequency_eV": 6.02, "resistivity_times_mean_free_path_along_best_axis_1e-16_ohm_m2": 9.08, "resistivity_times_mean_free_path_along_worst_axis_1e-16_ohm_m2": 11.9}, "ground_state": {"method": "r²SCAN", "program": "dft", "energy_above_hull_meV_per_atom": 36, "magnetic_order": "none"}, "notes_on_the_results": {"notes": ["The plasma frequency is 6.02 eV normal to the ab plane, 5.41 along b and 5.20 along a, with a root mean square of 5.56. On their own k-mesh, these sums have 0.44 states per eV and atom at the Fermi level.", "The resistivity times λ is 9.08 × 10⁻¹⁶ Ω m² normal to the ab plane, 10.7 along b and 11.9 along a, with a harmonic mean of 10.4.", "The remaining notes are on the crystal's structure and ground state.", "The crystal's structure is within 0.1 Å of space group Cmcm."]}, "run_times": {"this_property": ["r²SCAN single point with band energies (6 atoms, 540 k-points, bands at 252 k-points): 20 s on 4 vCPUs (AMD EPYC).", "r²SCAN single point with band energies, 2 runs (6 atoms, 540 k-points): 11 s (bands at 638 k-points) and 11 s (bands at 320 k-points) on 16 vCPUs (AMD EPYC).", "BoltzTraP2, band interpolation and Boltzmann transport, 2 runs (6 atoms, 5 bands): 10 s (252 irreducible k-points) and 11 s (638 irreducible k-points) on 4 vCPUs (AMD EPYC).", "Together these used 8.6 vCPU-minutes."]}}